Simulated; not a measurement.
{"material": "amorphous Co₇₅B₁₂Mo₈Ga₅", "nominal_atomic_percent": {"B": 12.0, "Co": 75.0, "Ga": 5.0, "Mo": 8.0}, "how_its_cells_were_made": "The learned potential PET-OMat-S 1.0 cooled 4 melts of about 100 atoms (starting temperature 2900 to 3400 K) at 81 to 93 K/ps, with its pressure corrected to DFT's, to 45% of their starting temperature, and then to 300 K in a few ps. VASP, in r²SCAN at one k-point, with collinear spin from a ferromagnetic start, then relaxed each glass's atoms and volume at 0 K. So fast a quench leaves more disorder than a real glass has, and the composition may really crystallise or unmix.", "cell": "Number 1 of 4. One cell's values scatter about the glass's.", "atoms_in_the_cell": {"B": 12, "Co": 75, "Ga": 5, "Mo": 8}, "structure": {"method": "A learned potential's quench, relaxed in r²SCAN by VASP.", "cubic_cell_side_angstrom": 10.249, "positions_angstrom": {"B": [[1.34, 7.21, 6.33], [7.52, 0.71, 8.79], [9.2, 0.04, 3.65], [3.16, 9.09, 0.99], [5.37, 9.18, 3.17], [0.7, 7.78, 2.26], [3.95, 1.2, 6.17], [8.22, 7.36, 1.03], [6.37, 7.2, 8.36], [2.57, 6.11, 9.08], [5.9, 9.92, 6.58], [5.73, 2.62, 1.02]], "Co": [[3.91, 1.61, 1.33], [10.22, 9.0, 0.46], [2.81, 1.55, 7.83], [2.87, 4.06, 8.2], [8.77, 4.6, 10.13], [3.18, 4.03, 4.14], [7.33, 6.25, 6.62], [6.23, 9.29, 8.66], [4.35, 7.49, 1.91], [7.89, 0.95, 6.68], [9.21, 4.82, 7.83], [6.29, 6.89, 0.31], [5.14, 7.76, 6.8], [0.81, 9.88, 2.96], [2.4, 8.08, 3.1], [3.83, 9.64, 7.34], [5.36, 5.32, 5.57], [9.8, 1.72, 2.34], [8.37, 7.53, 4.8], [4.5, 3.59, 2.25], [5.94, 1.48, 5.5], [2.84, 7.4, 7.65], [4.0, 1.86, 4.21], [7.71, 2.74, 1.67], [9.45, 9.65, 5.69], [1.48, 5.88, 4.78], [4.6, 9.76, 4.95], [0.73, 7.32, 8.94], [2.09, 7.32, 0.68], [1.13, 4.96, 9.99], [1.21, 9.1, 7.13], [7.1, 2.9, 9.31], [5.64, 5.6, 2.61], [3.03, 8.01, 5.42], [3.21, 5.46, 6.27], [8.98, 2.14, 8.33], [9.52, 5.37, 5.56], [6.22, 4.5, 0.58], [9.09, 9.61, 8.25], [2.44, 2.58, 9.97], [1.72, 5.72, 2.36], [7.5, 8.57, 6.83], [5.67, 1.38, 7.87], [9.09, 8.44, 2.61], [4.49, 3.2, 6.56], [4.7, 2.92, 9.45], [0.09, 1.49, 4.58], [8.82, 0.92, 0.17], [10.02, 6.54, 0.95], [2.01, 1.78, 3.16], [0.51, 8.06, 4.61], [5.78, 1.2, 2.82], [7.02, 5.21, 8.72], [6.81, 7.87, 2.48], [0.34, 1.09, 6.84], [9.77, 6.18, 3.37], [0.73, 3.83, 3.92], [6.36, 0.98, 0.19], [9.45, 3.08, 6.05], [9.97, 4.33, 1.88], [2.07, 3.53, 1.76], [3.52, 10.05, 2.76], [1.79, 0.55, 1.05], [0.75, 3.18, 8.13], [7.35, 5.59, 4.25], [7.78, 0.24, 2.17], [7.94, 1.75, 4.25], [5.77, 7.48, 4.55], [5.39, 9.42, 1.16], [9.65, 7.4, 6.85], [2.18, 9.16, 9.36], [1.12, 5.49, 7.4], [7.9, 5.54, 1.91], [7.71, 9.12, 0.29], [8.67, 3.81, 3.73]], "Ga": [[4.14, 0.37, 9.54], [6.06, 3.45, 4.12], [0.07, 2.75, 0.23], [0.73, 0.69, 9.11], [3.74, 6.27, 3.88]], "Mo": [[1.97, 2.85, 5.88], [4.81, 5.49, 8.34], [7.12, 9.65, 4.52], [2.15, 0.16, 5.2], [3.75, 5.31, 0.51], [8.49, 7.11, 9.07], [4.27, 7.85, 9.55], [7.08, 3.61, 6.76]]}}, "density": {"method": "The volume that VASP's r²SCAN gave after the learned potential's quench.", "known_error": "Against 31 measured amorphous metals it was 3% high on average, and its root-mean-square error in a change was 9%.", "g_per_cm3": 8.74}}